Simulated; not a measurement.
{"material": "amorphous Al₂SiO₅", "defect": "C in place of Si", "method": "These results are calculated by density functional theory, in the hybrid HSE06 unless a key names another functional. The film is modelled by 6 periodic cells, with no surface, which were chosen from 8 for a low energy, a wide gap and few dangling bonds. First the learned potential PET-MAD-S 1.6 quenched them from the melt at about 70 K/ps, with springs to keep hot anions from pairing. r²SCAN then aged each by keeping whichever of over 100 local disturbances lowered it, and r²SCAN+rVV10 relaxed it to zero stress. Plain r²SCAN then relaxed its atoms once more. Each site is a random Si atom of a cell. The film only relaxes about the defect, and isn't melted or annealed with it, so an impurity that was there during growth may be bonded otherwise. Our plane-wave PAW DFT code relaxed each charge at fixed volume and spin, first in r²SCAN (500 eV) from distorted starts and from the neighbouring charges' structures, and then in HSE06 (450 eV) from the best of those, at the k-point (¼, ¼, ¼), with Γ too for the band edges. Spin–orbit coupling and zero-point motion are left out. Charged cells have Kumagai and Oba's correction, and vertical levels that of Gake et al., both in our own code, with the film's dielectric constants from perturbation theory in r²SCAN, at Γ in one to three of its cells.", "known_error": "In our tests, mostly on vacancies, H and main-group guests in oxides and nitrides, a site's thermodynamic level in HSE06 moved by 0.05 eV in VASP at the same structures (root mean square), by 0.2 in a cell four times as large, and by 0.2 with 60% more starts, which moved a mean of six sites by 0.1. Most hardly moved, and a few by 1 eV or more. Those starts moved HSE06's vertical levels by 0.4 eV, and formation energies in both HSE06 and r²SCAN by 0.2, apart from two sites in Si₃N₄. Where we compared them, HSE06's gaps of such cells lay from about 1.5 eV under measured ones (SiO₂ and AlN) to about 1 over (Nb₂O₅), so whether a level near an edge is in a real film's gap isn't settled.", "check_against_measurements": "In HSE06, eleven vertical levels in amorphous oxides were 0.9 eV from measured absorption, photoemission and detrapping energies (root mean square), which misses our bar of 0.6, though an absorption also has the attraction that these leave out. The error in a change was 1.2 eV, against 2.1 for predicting none. HSE06's thermodynamic levels in two silicate glasses failed against redox potentials in melts: under 80% of pairs were in order, and changes were worse than predicting none. A melt compensates each charge and these cells don't, and the errors follow the defect's charge, by about 1 eV for each unit.", "warnings": ["Some of these results are doubtful; see the notes after them."], "definitions": "A level is the Fermi level at which two relaxed charges are equal in energy, whatever barrier lies between them. A vertical level keeps the atoms of its first charge, and has no attraction between electron and hole. Each method's edges are its own highest filled and lowest empty levels of the same cell with nothing added. They can be tail states, and they and the film's own traps can lie on the miscoordinated atoms that a fast quench leaves. U is the level at which a charge gains an electron less that at which it loses one. It is given only at sites where every carrier is on or beside the defect, and the spin on the C changes in both steps with no bond between anions made or broken, so its mean needn't be the difference of the mean levels. A carrier counts as spread if under about half of it lies in a sphere of 15 atoms' volume. So small a cell can't hold a shallow, hydrogen-like state. A state with no unpaired electron is spin-restricted. Each method has its own state of each charge, which is the lowest that it found, except that one with a spread carrier has to be 0.7 eV lower to count, and one with a carrier trapped elsewhere 0.5 eV. Charges that weren't tried can be lower, as the film itself can trap further carriers. A bond is any contact within 0.45 Å of the covalent radii's sum that no third atom bridges at over 80°. Formation energies have the Fermi level at the method's own valence edge, and exchange atoms with graphite and Si. They leave out what the glass itself gained, where undoing the defect shows a gain. If the C held all the change, its formal valence would be the charge plus 4. An atom's spin or share is that in its Voronoi cell.", "charges_tried": ["+1", "0", "−1", "−2"], "site": "3 of 6", "place_angstrom": [4.83, 7.16, 8.81], "bonds_of_the_Si_that_was_there_in_r2scan": "O at 1.58, O at 1.61, O at 1.63, O at 1.68 Å", "the_host_cells_atoms_by_number_of_bonds_in_r2scan": {"Al": {"4": 16, "5": 12}, "O": {"2": 29, "3": 41}, "Si": {"4": 13, "5": 1}}, "structure_before_relaxing_made_from_the_r2scan_host": {"lattice_angstrom": [[10.836, -0.052, -0.068], [-0.042, 11.033, 0.379], [-0.039, 0.373, 11.604]], "positions_angstrom": {"Al1": [4.49, 10.91, 2.69], "Al2": [7.6, 1.71, 7.31], "Al3": [3.92, 1.87, 10.89], "Al4": [9.33, 0.58, 4.63], "Al5": [1.07, 10.72, 7.01], "Al6": [8.08, 1.33, 10.91], "Al7": [3.64, 9.95, 5.71], "Al8": [3.08, 2.95, 3.03], "Al9": [7.51, 7.66, 7.08], "Al10": [2.18, 7.51, 7.16], "Al11": [1.83, 11.22, 3.83], "Al12": [6.96, 8.62, 1.97], "Al13": [2.19, 4.21, 10.55], "Al14": [5.76, 9.87, 7.3], "Al15": [10.49, 7.97, 8.12], "Al16": [3.35, 7.99, 3.95], "Al17": [9.15, 9.67, 6.65], "Al18": [6.52, 4.99, 7.15], "Al19": [3.69, 4.76, 7.68], "Al20": [0.63, 6.58, 3.05], "Al21": [6.01, 3.89, 3.07], "Al22": [1.27, 1.67, 9.15], "Al23": [0.73, 4.82, 7.98], "Al24": [4.48, 9.98, 11.96], "Al25": [3.67, 1.08, 7.48], "Al26": [9.79, 9.84, 0.86], "Al27": [8.98, 8.54, 3.68], "Al28": [6.01, 0.95, 4.86], "O29": [10.24, 7.44, 3.68], "O30": [5.06, 4.54, 6.18], "O31": [5.78, 8.12, 7.89], "O32": [2.93, 9.26, 12.14], "O33": [4.68, 3.32, 11.36], "O34": [6.28, 11.39, 8.22], "O35": [3.66, 9.77, 3.82], "O36": [6.63, 1.58, 10.04], "O37": [5.32, 7.27, 10.34], "O38": [10.09, 2.98, 1.81], "O39": [1.07, 9.0, 7.48], "O40": [0.77, 4.08, 6.37], "O41": [5.44, 10.29, 5.57], "O42": [0.46, 4.22, 11.29], "O43": [1.55, 10.29, 2.42], "O44": [3.02, 5.22, 11.67], "O45": [6.98, 7.52, 0.69], "O46": [7.69, 6.14, 8.09], "O47": [8.68, 1.22, 3.03], "O48": [7.25, 7.9, 3.64], "O49": [4.18, 0.28, 0.52], "O50": [7.74, 1.16, 5.55], "O51": [2.31, 2.41, 10.42], "O52": [10.23, 0.45, 0.96], "O53": [0.27, 0.42, 9.72], "O54": [9.72, 9.72, 8.47], "O55": [9.01, 9.88, 4.8], "O56": [10.26, 11.16, 6.45], "O57": [3.3, 7.43, 8.5], "O58": [2.97, 8.24, 5.68], "O59": [4.37, 3.88, 2.26], "O60": [5.69, 5.25, 0.71], "O61": [5.45, 10.11, 10.52], "O62": [1.9, 0.93, 7.68], "O63": [3.3, 1.22, 3.03], "O64": [0.28, 3.15, 8.94], "O65": [5.45, 9.47, 1.87], "O66": [0.24, 5.54, 1.71], "O67": [1.48, 5.52, 4.14], "O68": [8.82, 10.72, 10.93], "O69": [1.76, 3.27, 1.99], "O70": [2.75, 5.69, 6.45], "O71": [9.67, 4.9, 9.25], "O72": [4.7, 1.49, 6.03], "O73": [7.65, 5.92, 10.69], "O74": [6.75, 6.55, 5.87], "O75": [0.23, 9.13, 12.43], "O76": [4.26, 1.16, 9.24], "O77": [7.45, 0.59, 0.84], "O78": [3.0, 3.52, 4.79], "O79": [11.04, 1.0, 3.51], "O80": [6.07, 0.63, 3.05], "O81": [3.57, 3.02, 7.27], "O82": [3.94, 10.32, 7.51], "O83": [6.73, 5.32, 3.59], "O84": [9.31, 7.89, 6.76], "O85": [5.51, 2.81, 4.39], "O86": [8.62, 9.25, 2.06], "O87": [2.08, 10.88, 5.56], "O88": [7.45, 9.45, 6.97], "O89": [6.99, 2.94, 2.04], "O90": [8.87, 1.14, 8.38], "O91": [9.55, 7.43, 9.52], "O92": [2.03, 7.73, 2.71], "O93": [0.68, 6.58, 7.8], "O94": [9.08, 2.73, 10.78], "O95": [2.31, 4.74, 8.9], "O96": [7.19, 3.38, 7.35], "O97": [5.13, 5.57, 8.38], "O98": [4.78, 7.05, 3.93], "Si99": [5.76, 0.45, 9.37], "Si100": [4.46, 3.11, 5.73], "Si101": [6.31, 6.68, 4.28], "Si102": [10.15, 1.42, 2.19], "Si103": [8.62, 6.16, 9.44], "Si104": [10.14, 3.61, 10.1], "Si105": [9.62, 10.96, 9.47], "Si106": [6.41, 6.71, 11.4], "Si107": [1.71, 8.96, 1.54], "Si108": [1.9, 4.72, 5.42], "Si109": [0.46, 4.01, 1.42], "Si110": [4.44, 4.26, 0.63], "Si111": [7.24, 1.39, 2.17], "C112": [4.83, 7.16, 8.81]}}, "gap_in_hse06_ev": 5.9, "gap_in_r2scan_ev": 4.75, "levels": [{"charges": "+1/0", "above_valence_edge_in_hse06_ev": 0.61, "below_conduction_edge_in_hse06_ev": 5.29, "above_valence_edge_in_r2scan_ev": -0.13, "notes_on_hse06": ["Here a carrier lies mainly on the film's atoms beyond the defect's first neighbours at charge +1, in a trap that the film has anyway or that the defect made."]}, {"charges": "0/−1", "above_valence_edge_in_hse06_ev": 5.83, "below_conduction_edge_in_hse06_ev": 0.07, "above_valence_edge_in_r2scan_ev": 4.82}, {"charges": "−1/−2", "above_valence_edge_in_hse06_ev": 3.7, "below_conduction_edge_in_hse06_ev": 2.21, "above_valence_edge_in_r2scan_ev": 2.76}, {"charges": "0/−2", "above_valence_edge_in_hse06_ev": 4.76, "below_conduction_edge_in_hse06_ev": 1.14, "above_valence_edge_in_r2scan_ev": 3.79}], "vertical_levels": [{"from_charge": "−1", "to_charge": "0", "above_valence_edge_in_hse06_ev": 2.8, "below_conduction_edge_in_hse06_ev": 3.11}, {"from_charge": "−2", "to_charge": "−1", "above_valence_edge_in_hse06_ev": 1.23, "below_conduction_edge_in_hse06_ev": 4.67}], "u_by_charge_in_hse06_ev": {"−1": -2.14}, "states_in_hse06": [{"charge": "+1", "unpaired_electrons": 1, "carriers": "some trapped elsewhere in the film", "lowest_of_the_charges_tried_at_fermi_levels": "below 0.61 eV", "formation_energy_in_r2scan_ev": 5.59, "correction_included_in_hse06_ev": 0.2, "bonds_of_the_added_C": "O at 1.25, O at 1.26, O at 1.30 Å", "atoms_with_most_spin": [{"atom": "O97", "spin": 0.58, "from_the_added_atom_angstrom": 2.8, "bonds": "Al at 1.73, Al at 1.81 Å"}, {"atom": "O30", "spin": 0.38, "from_the_added_atom_angstrom": 4.3, "bonds": "Si at 1.65, Al at 1.81, Al at 2.28 Å"}], "unpaired_electrons_tried_in_either_method": [1], "starts": {"HSE06": 3, "r²SCAN": 13}, "largest_force_ev_per_angstrom": 0.037, "relaxed_positions_of_atoms_that_moved_over_0.15_angstrom": {"Al3": [3.66, 1.8, 10.84], "Al9": [7.79, 7.42, 6.9], "Al12": [6.79, 8.63, 1.99], "Al18": [6.72, 4.83, 7.19], "Al19": [3.7, 4.7, 7.82], "Al22": [1.01, 1.76, 9.04], "Al23": [0.9, 4.81, 7.93], "O30": [5.26, 4.51, 6.17], "O31": [5.4, 8.3, 8.31], "O33": [4.1, 3.45, 11.19], "O37": [4.74, 7.3, 10.17], "O40": [0.93, 4.08, 6.35], "O44": [2.84, 5.42, 11.76], "O45": [6.09, 7.74, 0.69], "O46": [7.84, 6.05, 8.04], "O51": [2.05, 2.34, 10.34], "O52": [10.17, 0.28, 1.07], "O53": [0.28, 0.3, 9.53], "O54": [9.61, 9.53, 8.48], "O60": [5.62, 5.2, 0.27], "O62": [1.82, 1.08, 7.61], "O64": [0.07, 3.45, 8.92], "O65": [5.42, 9.67, 2.01], "O66": [0.18, 5.49, 1.87], "O67": [1.61, 5.71, 4.25], "O70": [2.9, 5.69, 6.54], "O71": [8.92, 4.77, 10.08], "O73": [7.4, 6.86, 10.47], "O78": [3.11, 3.63, 4.75], "O84": [9.47, 7.85, 6.65], "O86": [8.52, 9.06, 1.93], "O88": [7.36, 9.11, 7.06], "O90": [8.89, 0.98, 8.33], "O91": [9.83, 7.12, 9.45], "O94": [9.41, 2.34, 10.78], "O96": [7.42, 3.27, 7.27], "O97": [5.31, 5.13, 8.28], "Si103": [8.54, 6.23, 9.54], "Si104": [10.04, 3.66, 10.26], "Si105": [9.61, 10.81, 9.45], "Si106": [6.0, 6.98, 11.2], "Si108": [2.04, 4.8, 5.44], "Si110": [4.27, 4.38, 0.55], "C112": [4.49, 7.72, 8.97]}}, {"charge": "0", "unpaired_electrons": 0, "lowest_of_the_charges_tried_at_fermi_levels": "above 0.61 eV and below 4.76 eV", "formation_energy_in_r2scan_ev": 5.47, "bonds_of_the_added_C": "O at 1.25, O at 1.26, O at 1.29 Å", "unpaired_electrons_tried_in_either_method": [0], "starts": {"HSE06": 2, "r²SCAN": 13}, "largest_force_ev_per_angstrom": 0.04, "relaxed_positions_of_atoms_that_moved_over_0.15_angstrom": {"Al2": [7.65, 1.52, 7.34], "Al3": [3.66, 1.8, 10.84], "Al9": [7.69, 7.4, 6.89], "Al12": [6.82, 8.67, 1.92], "Al15": [10.57, 7.86, 8.04], "Al17": [9.05, 9.56, 6.67], "Al18": [6.5, 4.61, 7.67], "Al19": [3.86, 4.69, 7.87], "Al22": [1.01, 1.75, 9.04], "Al23": [0.97, 4.79, 7.91], "O30": [5.3, 4.49, 6.33], "O31": [5.37, 8.27, 8.28], "O33": [4.09, 3.43, 11.25], "O37": [4.7, 7.4, 10.19], "O40": [0.98, 4.09, 6.32], "O44": [2.84, 5.42, 11.78], "O45": [6.09, 7.79, 0.63], "O46": [7.73, 6.0, 8.03], "O48": [7.17, 7.9, 3.48], "O51": [2.06, 2.34, 10.34], "O52": [10.19, 0.3, 1.06], "O53": [0.3, 0.28, 9.56], "O54": [9.67, 9.48, 8.49], "O55": [8.85, 9.79, 4.79], "O56": [10.22, 10.98, 6.44], "O60": [5.61, 5.24, 0.3], "O62": [1.8, 1.04, 7.61], "O64": [0.08, 3.44, 8.91], "O65": [5.44, 9.7, 1.98], "O66": [0.2, 5.48, 1.89], "O67": [1.66, 5.77, 4.29], "O70": [2.96, 5.7, 6.58], "O71": [8.9, 4.74, 10.06], "O73": [7.39, 6.86, 10.45], "O74": [6.61, 6.79, 5.73], "O78": [3.19, 3.68, 4.75], "O84": [9.4, 7.79, 6.65], "O86": [8.55, 9.09, 1.91], "O88": [7.36, 9.14, 7.13], "O90": [8.92, 0.92, 8.32], "O91": [9.8, 7.06, 9.39], "O93": [0.81, 6.53, 7.69], "O94": [9.43, 2.33, 10.75], "O96": [7.37, 3.16, 7.51], "O97": [5.26, 5.01, 8.81], "O98": [4.71, 7.07, 3.77], "Si104": [10.05, 3.66, 10.24], "Si105": [9.64, 10.77, 9.45], "Si106": [5.97, 6.99, 11.16], "Si108": [2.11, 4.82, 5.46], "Si110": [4.28, 4.39, 0.57], "C112": [4.46, 7.74, 8.97]}}, {"charge": "−1", "unpaired_electrons": 1, "carriers": "on or beside the defect", "formation_energy_in_r2scan_ev": 10.29, "correction_included_in_hse06_ev": 0.32, "bonds_of_the_added_C": "O at 1.34, O at 1.35, O at 1.35 Å", "atoms_with_most_spin": [{"atom": "C112", "spin": 0.67}], "other_minima": [{"uncorrected_energy_over_this_in_hse06_ev": 0.21, "unpaired_electrons": 1}], "unpaired_electrons_tried_in_either_method": [1], "starts": {"HSE06": 2, "r²SCAN": 19}, "largest_force_ev_per_angstrom": 0.047, "relaxed_positions_of_atoms_that_moved_over_0.15_angstrom": {"Al2": [7.66, 1.52, 7.33], "Al3": [3.66, 1.79, 10.86], "Al9": [7.53, 7.49, 7.01], "Al10": [2.27, 7.42, 7.07], "Al12": [6.83, 8.65, 1.89], "Al15": [10.55, 7.82, 8.04], "Al17": [9.08, 9.54, 6.66], "Al18": [6.49, 4.57, 7.72], "Al19": [3.84, 4.93, 7.91], "Al22": [1.02, 1.75, 9.05], "Al23": [0.96, 4.74, 7.88], "Al24": [4.6, 9.89, 12.03], "Al25": [3.62, 1.24, 7.46], "O30": [5.3, 4.58, 6.35], "O31": [5.5, 8.25, 8.14], "O33": [4.08, 3.42, 11.29], "O37": [4.74, 7.37, 10.11], "O40": [0.88, 3.98, 6.3], "O44": [2.83, 5.42, 11.77], "O45": [6.01, 7.84, 0.59], "O48": [7.18, 7.89, 3.45], "O51": [2.06, 2.33, 10.34], "O52": [10.2, 0.28, 1.07], "O53": [0.31, 0.29, 9.58], "O54": [9.71, 9.48, 8.5], "O55": [8.89, 9.78, 4.77], "O56": [10.25, 10.95, 6.44], "O57": [3.59, 7.01, 8.22], "O60": [5.58, 5.28, 0.34], "O62": [1.81, 1.05, 7.62], "O64": [0.07, 3.4, 8.89], "O65": [5.48, 9.72, 2.0], "O71": [8.89, 4.72, 10.03], "O72": [4.81, 1.6, 6.11], "O73": [7.42, 6.83, 10.57], "O74": [6.6, 6.89, 5.73], "O78": [3.15, 3.61, 4.74], "O82": [3.85, 10.45, 7.5], "O86": [8.56, 9.07, 1.88], "O88": [7.4, 9.27, 7.1], "O90": [8.93, 0.91, 8.31], "O91": [9.78, 7.05, 9.41], "O93": [0.78, 6.48, 7.68], "O94": [9.44, 2.32, 10.76], "O96": [7.41, 3.17, 7.47], "O97": [5.26, 4.82, 8.89], "O98": [4.71, 7.08, 3.75], "Si100": [4.56, 3.23, 5.81], "Si103": [8.47, 6.2, 9.54], "Si104": [10.05, 3.65, 10.22], "Si105": [9.65, 10.76, 9.45], "Si106": [5.93, 7.0, 11.12], "Si110": [4.27, 4.4, 0.58], "C112": [4.45, 7.83, 8.87]}}, {"charge": "−2", "unpaired_electrons": 0, "carriers": "on or beside the defect", "lowest_of_the_charges_tried_at_fermi_levels": "above 4.76 eV", "formation_energy_in_r2scan_ev": 13.04, "correction_included_in_hse06_ev": 1.11, "bonds_of_the_added_C": "O at 1.25, O at 1.29, Al at 2.04 Å", "unpaired_electrons_tried_in_either_method": [0, 2], "starts": {"HSE06": 1, "r²SCAN": 34}, "largest_force_ev_per_angstrom": 0.041, "relaxed_positions_of_atoms_that_moved_over_0.15_angstrom": {"Al1": [4.55, 10.76, 2.48], "Al2": [7.6, 1.44, 7.32], "Al3": [3.64, 1.78, 10.88], "Al6": [8.12, 1.22, 10.81], "Al9": [7.46, 7.37, 7.06], "Al11": [1.74, 11.35, 3.85], "Al13": [2.34, 4.17, 10.66], "Al14": [5.59, 9.87, 7.33], "Al15": [10.53, 7.82, 8.06], "Al17": [8.97, 9.52, 6.76], "Al18": [6.56, 4.5, 7.72], "Al19": [3.92, 4.7, 7.9], "Al22": [1.01, 1.78, 9.04], "Al23": [1.02, 4.83, 7.92], "Al24": [4.54, 9.33, 11.72], "Al25": [3.57, 1.26, 7.4], "O30": [5.37, 4.49, 6.34], "O31": [5.76, 7.17, 7.9], "O32": [2.88, 9.47, 12.16], "O33": [4.05, 3.45, 11.21], "O37": [4.9, 7.72, 11.22], "O40": [0.99, 4.15, 6.31], "O44": [2.9, 5.45, 11.77], "O45": [7.19, 7.22, 0.96], "O46": [7.87, 5.79, 7.98], "O49": [4.15, 0.52, 0.63], "O50": [7.71, 1.01, 5.55], "O51": [2.03, 2.34, 10.35], "O52": [10.29, 0.43, 1.1], "O53": [0.29, 0.3, 9.5], "O54": [9.63, 9.43, 8.57], "O55": [8.87, 9.78, 4.9], "O56": [10.17, 11.0, 6.54], "O57": [3.68, 7.69, 8.23], "O60": [5.78, 5.05, 0.37], "O61": [5.34, 10.19, 10.43], "O62": [1.75, 1.13, 7.56], "O63": [3.21, 1.31, 3.21], "O64": [0.09, 3.49, 8.92], "O65": [5.49, 9.4, 1.64], "O66": [0.22, 5.53, 1.89], "O67": [1.7, 5.81, 4.29], "O68": [8.9, 10.58, 11.0], "O70": [3.0, 5.71, 6.6], "O71": [8.89, 4.71, 10.2], "O72": [4.81, 1.59, 6.04], "O73": [7.24, 6.76, 10.22], "O74": [6.85, 6.66, 5.64], "O78": [3.23, 3.74, 4.72], "O79": [10.92, 1.03, 3.63], "O81": [3.52, 3.1, 7.13], "O82": [3.72, 10.53, 7.39], "O83": [6.72, 5.36, 3.38], "O88": [7.27, 9.19, 7.18], "O90": [8.78, 0.82, 8.43], "O91": [9.81, 6.95, 9.41], "O93": [0.88, 6.57, 7.73], "O94": [9.46, 2.3, 10.71], "O95": [2.42, 4.71, 8.99], "O96": [7.46, 3.09, 7.47], "O97": [5.3, 4.62, 8.89], "Si100": [4.6, 3.21, 5.72], "Si103": [8.48, 6.11, 9.49], "Si104": [10.07, 3.66, 10.27], "Si105": [9.63, 10.72, 9.5], "Si106": [6.23, 6.9, 11.47], "Si108": [2.16, 4.86, 5.47], "Si110": [4.34, 4.38, 0.54], "C112": [4.88, 8.06, 7.92]}}], "notes_on_the_results": {"warnings": ["HSE06 often shares a hole between two O in silica, as at five of our six sites of Al there, where spin resonance finds it on one."]}}